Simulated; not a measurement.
{"formula": "Sr2SiSe2S2", "space_group": "P2_1/m", "property": "refractive index and optical absorption", "method": {"name": "r²SCAN+rVV10 by independent particles, moved to HSE06's gap, without excitons, local fields, phonons or spin–orbit coupling", "program": "dft", "known_error": "In our tests on 54 crystals with direct gaps over 1.2 eV, it missed the refractive index measured below the gap by 3% on average, while Abbe numbers were about a quarter too high, and absorption near the edge was often only half the measured."}, "notes": ["The onsets share the error of HSE06's gap. In our tests on 150 semiconductors to which it gave 1 to 4 eV, HSE06 missed the measured gap by 0.3 eV on average, and was up to about 1 eV too narrow in ionic ones.", "Coordinates of k are in the reciprocal axes of the conventional cell.", "The remaining notes are on the crystal's structure and ground state.", "The gap in r²SCAN+rVV10 is typically 20 to 30% too narrow, by our tests."], "values": {"refractive_index_at_long_wavelengths": 2.25, "electronic_permittivity": 5.04, "refractive_index_at_589_nm": 2.34, "refractive_index_at_589_nm_by_polarisation": {"along b": 2.29, "nearly perpendicular to the bc plane": 2.32, "at 4° from c": 2.39}, "birefringence_at_long_wavelengths": 0.085, "birefringence_at_589_nm": 0.099, "abbe_number": 19, "onset_of_direct_absorption_at_1_per_μm_eV": 3.93, "onset_above_band_gap_eV": 0.7, "onset_of_direct_absorption_at_10_per_μm_eV": 4.3, "direct_absorption_at_589_nm_per_μm": 0, "efficiency_of_an_ideal_solar_cell_0.5_μm_thick_by_direct_absorption_percent": 0.4}, "structure": {"cell": {"a": 6.773, "b": 6.647, "c": 8.355, "beta": 108.03}, "sites": [["Sr", "2e", 0.219, 0.25, 0.0514], ["Sr", "2e", 0.2517, 0.25, 0.5631], ["Si", "2e", 0.7838, 0.25, 0.2013], ["Se", "2e", 0.591, 0.25, 0.3802], ["Se", "2e", 0.6127, 0.25, 0.9221], ["S", "4f", 0.0112, 0.5011, 0.7425]], "relaxed_in": "r²SCAN+rVV10", "starting_structure": "a guess, made by putting other elements into another crystal's structure, and relaxing or resizing it with learned potentials"}, "ground_state": {"method": "r²SCAN+rVV10", "program": "dft", "energy_above_hull_meV_per_atom": 0, "magnetic_order": "none"}, "notes_on_the_results": {"notes": ["Every transition is moved up by 0.53 eV, which makes the least direct gap 3.53 eV, as in HSE06. The band gap in HSE06 is 3.23 eV, and without phonons nothing is absorbed between the two.", "The transition across r²SCAN+rVV10's least direct gap, at a point near k = (0.24, 0, 0.01), is weak: its Kane energy 2|p|²/m is 0.05 eV, as a mean over polarisations. The first transition at that point whose mean Kane energy is 1 eV or more lies 0.83 eV higher.", "Direct absorption that is under 1 per μm, but can still matter in a thick piece, begins at the least direct gap of 3.53 eV.", "Some polarisation reaches 1 per μm at 3.57 eV, and at 4.08 eV all of them do, a spread of 0.51 eV. The first polarisation lies along b and the last at 32° from a, 90° apart. In between, the strongest absorption falls back to 1.0 per μm, at 3.74 eV.", "Up to 11 eV, the mean ε₂, smoothed, has a peak of 8.7 at 6.3 eV."]}, "run_times": {"this_property": ["HSE06 single point with band energies (14 atoms, 24 k-points, bands at 3 k-points): 20 s on 16 vCPUs (AMD EPYC).", "r²SCAN+rVV10 single point with independent-particle optics, 2 runs (14 atoms, 60 k-points): 70 s (1 k-point for the optics, 49 empty bands) and 7.1 min (85 empty bands) on 4 vCPUs.", "Together these used 39 vCPU-minutes."]}}